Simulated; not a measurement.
{"formula": "CsBiCdCl6", "space_group": "P312", "property": "spin–orbit splittings at the band edges", "method": {"name": "r²SCAN with spin–orbit coupling", "program": "dft", "known_error": "In our tests on 11 semiconductors with no atom heavier than tellurium, r²SCAN's split-off energies were typically 5% under the measured ones (in Carrier and Wei, arXiv:cond-mat/0403409), while its gaps are usually too narrow, and its spin splittings have had only one test against measurement (Sakano et al., arXiv:1205.3005)."}, "notes": ["The bands, and so the gap, were made self-consistent with spin–orbit coupling, with no atom moved.", "Coordinates of k are in the reciprocal axes of the conventional cell.", "The remaining notes are on the crystal's structure and ground state.", "Without spin–orbit coupling, the gap in r²SCAN+rVV10 of a compound of Pb, Bi or Po can be far wider than the real one, as it is in PbTe and Bi₂Te₃.", "With spin–orbit coupling a gap in r²SCAN+rVV10 is usually too narrow, so it needn't be nearer the real one than the gap without."], "values": {"r²SCAN_gap_without_the_coupling_eV": 4.54, "r²SCAN_gap_with_the_coupling_eV": 3.34, "valence_top_at": "H", "conduction_bottom_at": "near k = (0.33, 0.33, 0.25)", "valence_spin_splitting_meV": 11, "conduction_spin_splitting_meV": 240}, "structure": {"cell": {"a": 6.95, "c": 7.555}, "sites": [["Cs", "1a", 0, 0, 0], ["Bi", "1d", "1/3", "2/3", 0.5], ["Cd", "1f", "2/3", "1/3", 0.5], ["Cl", "6l", 0.3797, 0.0094, 0.7046]], "relaxed_in": "r²SCAN+rVV10", "starting_structure": "a calculated one from the Alexandria database"}, "ground_state": {"method": "r²SCAN+rVV10", "program": "dft", "energy_above_hull_meV_per_atom": 36, "magnetic_order": "none"}, "notes_on_the_results": {"notes": ["Without the coupling, the conduction edge at A has three levels within 388 meV. With it, the second pair of levels there lies 1.72 eV higher than the first, and the third 1.74 eV higher. The closest fit to one threefold level has a split-off energy of 1.70 eV. That doesn't count as a value, since levels so far apart may be unrelated, and fit by chance.", "Without the coupling, the valence edge isn't a threefold level that lies clear of the other bands, so it gets no split-off energy.", "Spins at the valence edge: the band's two branches lie 11 meV apart, with their spins along [0 0 1]. The edge is a valley away from the k-points at which time reversal makes them meet, so it has no linear coefficient.", "Spins at the conduction edge: the band's two branches lie 238 meV apart, with their spins along [0 0 1]. The edge is a valley away from the k-points at which time reversal makes them meet, so it has no linear coefficient. Of such points the band comes nearest to the edge at A, 85 meV higher, near which its branches part by 2αk, with α of 0.26 eV Å across [0 0 1] and next to nothing along it."]}, "run_times": {"this_property": ["r²SCAN single point, 2 runs (9 atoms): 10 s (48 k-points) and 25 s (150 k-points) on 4 vCPUs (Intel Xeon).", "r²SCAN single point with band energies, 3 runs (9 atoms, 48 k-points): from 18 s (bands at 18 k-points) to 25 s (bands at 34 k-points) on 4 vCPUs (Intel Xeon), summing to 65 s.", "r²SCAN+SOC single point with band energies (9 atoms, 48 k-points, with a search for the band edges over many further k-points): 16 s on 16 vCPUs (AMD EPYC).", "Together these used 11 vCPU-minutes."]}}